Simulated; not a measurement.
{"series": "Responses to fields and strains: Fluorite oxides with 2 Si on cation sites and 1 uncompensated anion vacancy, in a cell of 32 formula units, stress-free", "what_changes": "the host", "about": "These values are gathered from the members' own records, and the series may have further members that aren't given here. A pair of members is compared in the methods that have both. The methods disagree on it if two put it in opposite orders, each by more than any stated margin, and it's otherwise too close to tell if one is within that margin. Signs are counted likewise. A percentage is null where the mean size is within the margin. Agreement between methods doesn't show that they're right.", "quantities": [{"quantity": "the polar phase's mean static permittivity", "methods_and_checks": ["DFT, for one domain at 0 K, from structures that the learned potential PET-MAD proposed. Each functional has its own relaxations. Against measurements, the static permittivity of stress-free cells in r²SCAN+rVV10 had errors of −31 to +145% (8 values) in HfO2 and its alloys and −11 to +27% (6 values) in ZrO2 and its alloys."], "members": [{"member": "Hf0.5Zr0.5O2", "note": "In r²SCAN and HSE06 the polar cell lies 26 to 27% of the way from the pure phase to the tetragonal phase, so its piezoelectric constants can be far from an undistorted one's.", "r²SCAN+rVV10": 25.7, "r²SCAN": 26.8, "PBEsol": 27.2, "LDA": 25.8, "HSE06": 26.0}, {"member": "HfO2", "r²SCAN+rVV10": 22.5, "r²SCAN": 23.2, "PBEsol": 24.0, "LDA": 22.7, "HSE06": 22.5}, {"member": "ZrO2", "r²SCAN+rVV10": 25.1, "r²SCAN": 25.8, "PBEsol": 26.3, "LDA": 24.9, "HSE06": 24.8}], "agreement": {"margin": 0.3, "all methods": {"on_each_member's_sign": {"agree": 3, "disagree": 0}, "on_each_pair's_order": {"agree": 3, "disagree": 0}}, "r²SCAN against r²SCAN+rVV10": {"on_each_member's_sign": {"agree": 3, "disagree": 0}, "on_each_pair's_order": {"agree": 3, "disagree": 0}, "mean_difference": 0.833, "mean_absolute_difference_as_percent_of_the_mean_size": 3.4, "mean_absolute_difference_in_changes_between_members_as_percent_of_their_mean_size": 12.5}, "PBEsol against r²SCAN+rVV10": {"on_each_member's_sign": {"agree": 3, "disagree": 0}, "on_each_pair's_order": {"agree": 3, "disagree": 0}, "mean_difference": 1.4, "mean_absolute_difference_as_percent_of_the_mean_size": 5.7, "mean_absolute_difference_in_changes_between_members_as_percent_of_their_mean_size": 9.4}, "LDA against r²SCAN+rVV10": {"on_each_member's_sign": {"agree": 3, "disagree": 0}, "on_each_pair's_order": {"agree": 3, "disagree": 0}, "mean_difference": 0.0333, "mean_absolute_difference_as_percent_of_the_mean_size": 0.7, "mean_absolute_difference_in_changes_between_members_as_percent_of_their_mean_size": 12.5}, "HSE06 against r²SCAN+rVV10": {"on_each_member's_sign": {"agree": 3, "disagree": 0}, "on_each_pair's_order": {"agree": 3, "disagree": 0}, "mean_difference": 0.0, "mean_absolute_difference_as_percent_of_the_mean_size": 0.8, "mean_absolute_difference_in_changes_between_members_as_percent_of_their_mean_size": 18.8}}}, {"quantity": "the polar phase's e33, in C/m²", "methods_and_checks": ["DFT, for one domain at 0 K, from structures that the learned potential PET-MAD proposed. Each functional has its own relaxations. Signs are for an axis along the polarisation, as counted from the fluorite structure. This quantity wasn't checked against measurements in HfO2 or ZrO2."], "members": [{"member": "Hf0.5Zr0.5O2", "note": "In r²SCAN and HSE06 the polar cell lies 26 to 27% of the way from the pure phase to the tetragonal phase, so its piezoelectric constants can be far from an undistorted one's.", "r²SCAN+rVV10": -1.51, "r²SCAN": -1.66, "PBEsol": -1.47, "LDA": -1.43, "HSE06": -1.86}, {"member": "HfO2", "r²SCAN+rVV10": -1.73, "r²SCAN": -1.75, "PBEsol": -1.65, "LDA": -1.71, "HSE06": -1.85}, {"member": "ZrO2", "r²SCAN+rVV10": -1.59, "r²SCAN": -1.49, "PBEsol": -1.52, "LDA": -1.64, "HSE06": -1.49}], "agreement": {"margin": 0.015, "all methods": {"on_each_member's_sign": {"agree": 3, "disagree": 0}, "on_each_pair's_order": {"agree": 1, "disagree": 1, "too_close_to_tell": 1}}, "r²SCAN against r²SCAN+rVV10": {"on_each_member's_sign": {"agree": 3, "disagree": 0}, "on_each_pair's_order": {"agree": 2, "disagree": 1}, "mean_difference": -0.0233, "mean_absolute_difference_as_percent_of_the_mean_size": 5.6, "mean_absolute_difference_in_changes_between_members_as_percent_of_their_mean_size": 113.6}, "PBEsol against r²SCAN+rVV10": {"on_each_member's_sign": {"agree": 3, "disagree": 0}, "on_each_pair's_order": {"agree": 3, "disagree": 0}, "mean_difference": 0.0633, "mean_absolute_difference_as_percent_of_the_mean_size": 3.9, "mean_absolute_difference_in_changes_between_members_as_percent_of_their_mean_size": 18.2}, "LDA against r²SCAN+rVV10": {"on_each_member's_sign": {"agree": 3, "disagree": 0}, "on_each_pair's_order": {"agree": 3, "disagree": 0}, "mean_difference": 0.0167, "mean_absolute_difference_as_percent_of_the_mean_size": 3.1, "mean_absolute_difference_in_changes_between_members_as_percent_of_their_mean_size": 59.1}, "HSE06 against r²SCAN+rVV10": {"on_each_member's_sign": {"agree": 3, "disagree": 0}, "on_each_pair's_order": {"agree": 1, "disagree": 1, "too_close_to_tell": 1}, "mean_difference": -0.123, "mean_absolute_difference_as_percent_of_the_mean_size": 11.8, "mean_absolute_difference_in_changes_between_members_as_percent_of_their_mean_size": 204.5}}}, {"quantity": "the polar phase's d33 with its plane clamped, in pm/V", "methods_and_checks": ["DFT, for one domain at 0 K, from structures that the learned potential PET-MAD proposed. Each functional has its own relaxations. Signs are for an axis along the polarisation, as counted from the fluorite structure. This quantity wasn't checked against measurements in HfO2 or ZrO2."], "members": [{"member": "Hf0.5Zr0.5O2", "note": "In r²SCAN and HSE06 the polar cell lies 26 to 27% of the way from the pure phase to the tetragonal phase, so its piezoelectric constants can be far from an undistorted one's. The polar phase's softest strain has a modulus of 33 GPa in r²SCAN+rVV10, 18 GPa in r²SCAN, 30 GPa in PBEsol, 41 GPa in LDA and 5 GPa in HSE06, so the constants d that involve it are uncertain.", "r²SCAN+rVV10": -4.74, "r²SCAN": -6.71, "PBEsol": -5.02, "LDA": -4.25, "HSE06": -15.24}, {"member": "HfO2", "r²SCAN+rVV10": -4.47, "r²SCAN": -4.63, "PBEsol": -4.45, "LDA": -4.39, "HSE06": -4.99}, {"member": "ZrO2", "r²SCAN+rVV10": -4.42, "r²SCAN": -4.19, "PBEsol": -4.4, "LDA": -4.53, "HSE06": -4.16}], "agreement": {"margin": 0.05, "all methods": {"on_each_member's_sign": {"agree": 3, "disagree": 0}, "on_each_pair's_order": {"agree": 0, "disagree": 3}}, "r²SCAN against r²SCAN+rVV10": {"on_each_member's_sign": {"agree": 3, "disagree": 0}, "on_each_pair's_order": {"agree": 2, "disagree": 0, "too_close_to_tell": 1}, "mean_difference": -0.633, "mean_absolute_difference_as_percent_of_the_mean_size": 17.3, "mean_absolute_difference_in_changes_between_members_as_percent_of_their_mean_size": 687.5}, "PBEsol against r²SCAN+rVV10": {"on_each_member's_sign": {"agree": 3, "disagree": 0}, "on_each_pair's_order": {"agree": 2, "disagree": 0, "too_close_to_tell": 1}, "mean_difference": -0.08, "mean_absolute_difference_as_percent_of_the_mean_size": 2.3, "mean_absolute_difference_in_changes_between_members_as_percent_of_their_mean_size": 93.7}, "LDA against r²SCAN+rVV10": {"on_each_member's_sign": {"agree": 3, "disagree": 0}, "on_each_pair's_order": {"agree": 0, "disagree": 2, "too_close_to_tell": 1}, "mean_difference": 0.153, "mean_absolute_difference_as_percent_of_the_mean_size": 5.0, "mean_absolute_difference_in_changes_between_members_as_percent_of_their_mean_size": 187.5}, "HSE06 against r²SCAN+rVV10": {"on_each_member's_sign": {"agree": 3, "disagree": 0}, "on_each_pair's_order": {"agree": 2, "disagree": 0, "too_close_to_tell": 1}, "mean_difference": -3.59, "mean_absolute_difference_as_percent_of_the_mean_size": 82.8, "mean_absolute_difference_in_changes_between_members_as_percent_of_their_mean_size": 3362.5}}}, {"quantity": "the tetragonal phase's mean static permittivity", "methods_and_checks": ["DFT, for one domain at 0 K, from structures that the learned potential PET-MAD proposed. Each functional has its own relaxations. Against measurements, the static permittivity of stress-free cells in r²SCAN+rVV10 had errors of −31 to +145% (8 values) in HfO2 and its alloys and −11 to +27% (6 values) in ZrO2 and its alloys."], "members": [{"member": "Hf0.5Zr0.5O2", "note": "In every method the tetragonal cell has distorted with the cell's own period, and only 65 to 69% of the Hf and Zr that could have eight bonds keep them. That can halve its permittivity. In r²SCAN+rVV10 the tetragonal cell would deform if it were wholly free, so its permittivity is only that of a held cell. The other methods weren't tested for that.", "PBEsol": 61.7, "LDA": 48.6, "HSE06": 45.0}, {"member": "HfO2", "note": "In every method the tetragonal cell has distorted with the cell's own period, and only 50 to 61% of the Hf and Zr that could have eight bonds keep them. That can halve its permittivity.", "r²SCAN+rVV10": 40.3, "r²SCAN": 57.3, "PBEsol": 43.1, "LDA": 40.9, "HSE06": 46.3}, {"member": "ZrO2", "note": "In r²SCAN and HSE06 the tetragonal cell has distorted with the cell's own period, and only 57 to 72% of the Hf and Zr that could have eight bonds keep them. That can halve its permittivity. The other methods are in a less distorted form.", "r²SCAN+rVV10": 39.9, "r²SCAN": 45.3, "PBEsol": 42.1, "LDA": 34.4, "HSE06": 37.1}]}, {"quantity": "the monoclinic phase's mean static permittivity", "methods_and_checks": ["DFT, for one domain at 0 K, from structures that the learned potential PET-MAD proposed. Each functional has its own relaxations. Against measurements, the static permittivity of stress-free cells in r²SCAN+rVV10 had errors of −31 to +145% (8 values) in HfO2 and its alloys and −11 to +27% (6 values) in ZrO2 and its alloys."], "members": [{"member": "Hf0.5Zr0.5O2", "r²SCAN+rVV10": 18.4, "r²SCAN": 18.8, "PBEsol": 19.3, "LDA": 18.7, "HSE06": 18.2}, {"member": "HfO2", "r²SCAN+rVV10": 17.4, "r²SCAN": 17.7, "PBEsol": 18.6, "LDA": 17.7, "HSE06": 17.2}, {"member": "ZrO2", "r²SCAN+rVV10": 19.2, "r²SCAN": 19.6, "PBEsol": 20.1, "LDA": 19.8, "HSE06": 19.0}], "agreement": {"margin": 0.2, "all methods": {"on_each_member's_sign": {"agree": 3, "disagree": 0}, "on_each_pair's_order": {"agree": 3, "disagree": 0}}, "r²SCAN against r²SCAN+rVV10": {"on_each_member's_sign": {"agree": 3, "disagree": 0}, "on_each_pair's_order": {"agree": 3, "disagree": 0}, "mean_difference": 0.367, "mean_absolute_difference_as_percent_of_the_mean_size": 2.0, "mean_absolute_difference_in_changes_between_members_as_percent_of_their_mean_size": 5.6}, "PBEsol against r²SCAN+rVV10": {"on_each_member's_sign": {"agree": 3, "disagree": 0}, "on_each_pair's_order": {"agree": 3, "disagree": 0}, "mean_difference": 1.0, "mean_absolute_difference_as_percent_of_the_mean_size": 5.5, "mean_absolute_difference_in_changes_between_members_as_percent_of_their_mean_size": 16.7}, "LDA against r²SCAN+rVV10": {"on_each_member's_sign": {"agree": 3, "disagree": 0}, "on_each_pair's_order": {"agree": 3, "disagree": 0}, "mean_difference": 0.4, "mean_absolute_difference_as_percent_of_the_mean_size": 2.2, "mean_absolute_difference_in_changes_between_members_as_percent_of_their_mean_size": 16.7}, "HSE06 against r²SCAN+rVV10": {"on_each_member's_sign": {"agree": 3, "disagree": 0}, "on_each_pair's_order": {"agree": 3, "disagree": 0}, "mean_difference": -0.2, "mean_absolute_difference_as_percent_of_the_mean_size": 1.1, "mean_absolute_difference_in_changes_between_members_as_percent_of_their_mean_size": 0.0}}}]}